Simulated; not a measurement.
{"formula": "AgCl", "space_group": "Fm-3m", "property": "the elastic constants, and the bulk, shear and Young's moduli", "method": {"name": "small strains, starting from the crystal as relaxed in optB86b-vdW", "program": "VASP 6.6.1", "run_in": "optB86b-vdW", "as_run": ["VASP strained the relaxed crystal, in optB86b-vdW."], "in_general": "The cell is strained slightly along each independent direction, its atoms are relaxed, and the elastic constants are read from the stresses, in the ground state's own method and magnetic order. The moduli are Hill's means for a dense polycrystal at 0 K. They say how a perfect crystal gives at first, and nothing of when it yields or breaks. Our DFT code, VASP or ABINIT gives the forces and stresses, and our own scripts fit the constants to them. Outside our DFT code they also relax the atoms, and they correct VASP's stress for its cutoff."}, "notes": ["VASP strained the relaxed crystal, in optB86b-vdW."], "caution": "Some of these results are doubtful; see the notes after them.", "structure": {"cell": {"a": 5.52}, "sites": [["Ag", "4a", 0, 0, 0], ["Cl", "4b", 0.5, 0.5, 0.5]], "relaxed_in": "optB86b-vdW", "starting_structure": "a measured one from the Crystallography Open Database"}, "values": {"bulk_modulus_in_GPa": 51, "shear_modulus_in_GPa": 8, "Young's_modulus_in_GPa": 22}, "notes_on_the_results": {"notes": ["Elastic constants in GPa (atoms relaxed under strains of about 1%): C₁₁ = 72.8, C₁₂ = 40.4, C₄₄ = 4.5.", "A polycrystal, by Hill's mean: bulk modulus 51.2 GPa, shear modulus 7.7 GPa, Young's modulus 22.1 GPa, Poisson's ratio 0.43. The crystal is so anisotropic that the mean is only a rough guide, since Reuss's and Voigt's bounds put the shear modulus between 6.3 and 9.2 GPa."]}, "run_times": {"this_calculation": ["The learned potential PET-OMat, finite-difference Hessian to precondition DFT's relaxation, 2 runs (2 atoms): 1 s each on 4 vCPUs (AMD EPYC).", "VASP, optB86b-vdW relaxation in a fixed cell for the elastic constants, 2 runs (2 atoms, 11×11×11 k-mesh, 1 step): 26 to 52 s each on 16 vCPUs (AMD EPYC).", "Together these used 21 vCPU-minutes."]}}